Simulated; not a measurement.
{"formula": "Rb4OBrCl", "space_group": "Cmcm", "property": "Bader charges", "method": {"name": "r²SCAN+rVV10, with Bader's analysis of the density", "program": "our DFT code", "known_error": "In our tests on over 100 crystals, our DFT code's and VASP's mean charges of an element differed by 0.01 e in the median, and by about 0.3 e at most, in perchlorates, where our DFT code's match a calculation with all the electrons."}, "notes": ["A Bader charge is not an oxidation state: in a salt it's usually smaller, and in an alloy it also counts how the atoms share the space.", "Our own script averages the atoms' charges, and gives any maximum of the density on a bond between two like atoms of a non-metal or metalloid to those atoms."], "caution": "The crystal's structure or ground state is in some doubt; see the notes after the results.", "values": {"mean_charges_e": {"Rb": 0.81, "O": -1.51, "Br": -0.85, "Cl": -0.88}, "mean_basin_volumes_Å3": {"Rb": 29.1, "O": 19.0, "Br": 48.7, "Cl": 43.3}}, "structure": {"cell": {"a": 7.56, "b": 16.817, "c": 7.569}, "sites": [["Rb", "4c", 0, 0.089, 0.25], ["Rb", "4c", 0, 0.4045, 0.25], ["Rb", "8d", 0.25, 0.25, 0], ["O", "4c", 0, 0.2471, 0.25], ["Br", "4c", 0, 0.6072, 0.25], ["Cl", "4c", 0, 0.888, 0.25]], "relaxed_in": "r²SCAN+rVV10", "starting_structure": "a calculated one from the Alexandria database"}, "ground_state": {"method": "r²SCAN+rVV10", "program": "our DFT code", "energy_above_hull_meV_per_atom": 35, "magnetic_order": "none"}, "notes_on_the_results": {"notes": ["The basins leave out 5% of the cell, where the density is under 0.001 electrons per bohr³.", "The remaining notes are on the crystal's structure and ground state.", "At its size, the gap in r²SCAN+rVV10 is typically 20 to 40% too narrow, by our tests, and can be under half the real one."]}, "run_times": {"this_property": ["Our DFT code, r²SCAN+rVV10 single point with Bader charges (14 atoms, 90 k-points): 39 s on 4 vCPUs (Intel Xeon)."]}}